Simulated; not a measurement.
{"material": "amorphous Ge₄₄Si₁₃S₃₀Te₁₃", "nominal_atomic_percent": {"Ge": 44.0, "S": 30.0, "Si": 13.0, "Te": 13.0}, "how_its_cells_were_made": "A learned potential (a NEP) cooled 6 melts of about 100 atoms (starting temperature 1200 K) at 0.7 K/ps, under 0.3 GPa, and another, PET-MAD, annealed them. VASP, in r²SCAN+rVV10 without spin, then relaxed each glass's atoms and volume at 0 K. The melts were cooled under a load, which was chosen to bring six trial glasses near their measured densities. So fast a quench leaves more disorder than a real glass has, and the composition may really crystallise or unmix.", "cell": "Number 5 of 6. One cell's values scatter about the glass's.", "atoms_in_the_cell": {"Ge": 44, "S": 30, "Si": 13, "Te": 13}, "structure": {"method": "A learned potential's quench, last relaxed in r²SCAN+rVV10 by our DFT code.", "cubic_cell_side_angstrom": 13.761, "positions_angstrom": {"Ge": [[3.66, 1.95, 6.03], [2.13, 9.94, 13.21], [13.52, 12.65, 4.68], [0.29, 4.29, 6.26], [1.92, 7.3, 8.43], [1.12, 7.76, 12.42], [10.2, 0.9, 3.3], [2.95, 3.29, 3.97], [12.22, 4.49, 10.2], [6.32, 3.84, 5.1], [10.18, 3.13, 7.01], [6.87, 11.84, 4.11], [7.79, 0.12, 2.9], [7.73, 2.52, 13.7], [9.55, 13.5, 10.81], [11.3, 2.54, 4.87], [7.75, 2.62, 6.82], [1.11, 13.28, 2.72], [0.97, 4.14, 0.05], [10.22, 4.91, 1.59], [0.95, 2.08, 3.13], [11.84, 4.46, 3.35], [6.74, 2.27, 2.2], [4.6, 3.55, 2.17], [1.95, 6.34, 0.54], [11.36, 1.54, 1.08], [1.12, 6.84, 2.81], [13.38, 7.92, 8.53], [12.68, 5.61, 8.01], [13.24, 6.13, 4.55], [2.16, 6.32, 10.68], [13.14, 3.13, 1.68], [13.45, 1.33, 5.1], [8.11, 10.86, 5.99], [2.31, 5.66, 6.68], [6.95, 10.42, 8.27], [0.85, 11.01, 1.3], [11.11, 12.11, 9.41], [4.58, 11.76, 5.1], [0.94, 9.32, 3.16], [12.49, 9.8, 7.09], [13.7, 12.12, 7.19], [4.48, 5.32, 0.27], [10.55, 11.24, 6.04]], "S": [[4.24, 4.73, 7.55], [6.91, 6.38, 9.18], [7.06, 5.93, 5.82], [6.83, 1.01, 12.27], [6.66, 7.69, 12.37], [2.95, 10.77, 8.1], [4.14, 9.43, 0.36], [4.69, 13.63, 8.4], [10.02, 11.59, 12.24], [5.06, 8.27, 6.91], [6.54, 11.31, 12.3], [4.21, 5.44, 11.08], [9.4, 5.94, 11.27], [6.68, 10.32, 2.47], [7.06, 2.32, 8.99], [8.04, 3.62, 3.47], [11.8, 5.95, 0.09], [4.95, 12.94, 0.86], [11.47, 13.06, 7.28], [2.96, 11.68, 12.02], [7.75, 12.52, 9.42], [6.7, 4.33, 12.78], [4.56, 8.93, 10.41], [9.63, 8.58, 1.55], [12.5, 0.35, 13.26], [7.6, 0.36, 6.35], [12.5, 10.66, 0.49], [8.68, 8.81, 5.0], [8.54, 12.99, 0.95], [6.99, 6.93, 2.5]], "Si": [[7.97, 6.08, 12.83], [5.55, 7.06, 10.67], [10.03, 3.13, 13.68], [6.79, 0.33, 8.34], [6.78, 13.04, 13.52], [8.01, 8.78, 2.99], [5.74, 6.27, 7.39], [12.02, 12.09, 12.73], [4.64, 11.29, 13.26], [3.68, 8.83, 8.46], [8.7, 6.68, 1.24], [10.95, 4.82, 12.25], [4.86, 11.67, 7.53]], "Te": [[1.21, 1.62, 7.24], [10.25, 5.73, 7.12], [12.36, 8.72, 4.48], [3.47, 0.06, 3.97], [3.29, 6.1, 4.2], [13.45, 12.05, 10.6], [10.33, 9.65, 8.77], [3.31, 2.75, 13.68], [12.61, 8.03, 11.06], [11.16, 12.22, 3.54], [3.34, 9.6, 4.18], [0.93, 3.91, 11.07], [11.41, 2.19, 9.16]]}}, "density": {"method": "The volume that VASP's r²SCAN+rVV10 gave after the learned potential's quench.", "known_error": "It was about 4% under the measured density in 32 chalcogenide glasses and films.", "g_per_cm3": 3.94}, "thermal_conductivity": {"method": "Calculated by the harmonic theory of Allen and Feldman, in r²SCAN+rVV10 without spin, by our plane-wave PAW DFT code. That relaxed the cell's atoms again at its volume, to 0.003 eV/Å, and found its force constants by perturbation theory, at 300 eV and Γ. They were interpolated to 4×4×4 wavevectors. The long-ranged forces of the Born charges are left out in this cell, where the filled and empty levels at that k-point, which may be a defect's, lie within 0.5 eV, and the levels there are smeared by 0.05 eV. A mode's diffusivity sums its couplings to the others by the heat flux, and we gave that sum's delta function a Gaussian's standard deviation of 0.57 meV, which is four spacings of the lower half of the modes. The modes have Bose–Einstein statistics, and the structure is frozen at every temperature. Anharmonicity, the long free paths of sound waves, any electrons' heat and a film's interfaces are left out.", "known_error": "It usually reads low, and it failed its check on changes. For about 35 chalcogenide glasses and films at room temperature, it gave a median of about 0.75 of the measured value, and 0.6 to 1.15 for eight in ten. Most bulk selenides read about 0.7, as did Ge₂Sb₂Te₅, the best-measured film, while one laboratory's films and two Te-rich glasses mostly read high. It followed the changes among bulk Ge–Ga–Se glasses, but among like tellurides it did worse than assuming none. Other temperatures are unchecked, and many such glasses soften or crystallise below 600 K.", "at_300_k_w_per_m_k": 0.227, "along_x_y_and_z_at_300_k_w_per_m_k": [0.226, 0.235, 0.219], "by_temperature_w_per_m_k": {"100 K": 0.192, "150 K": 0.211, "200 K": 0.22, "250 K": 0.224, "300 K": 0.227, "400 K": 0.229, "500 K": 0.231, "600 K": 0.232}}, "run_times": ["r²SCAN+rVV10 relaxation, perturbation theory and Allen–Feldman sums in our DFT code (100 atoms): 604 s on 16 vCPUs (AMD EPYC)."]}